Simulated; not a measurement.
{"formula": "Ba2Ir2In3", "space_group": "C2/m", "property": "plasma frequency and Fermi velocity", "method": {"name": "r²SCAN", "program": "The DFT code and BoltzTraP2 26.3.1", "known_error": "In our tests on 28 metals, its plasma frequencies missed the measured ones by 13% in the median and were mostly too high, most of all in the magnets Fe and FeSn, at 1.7 and 2.6 times the measured."}, "notes": ["BoltzTraP2 interpolated the bands from 845 irreducible k-points. The sums over the Fermi surface are at 300 K, without spin–orbit coupling. The plasma frequency is Drude's, unscreened. All electrons are taken to have one mean free path λ, which isn't calculated. Correlations that make electrons heavier are left out."], "structure": {"cell": {"a": 11.623, "b": 4.411, "c": 8.17, "beta": 118.61}, "sites": [["Ba", "4i", 0.3578, 0, 0.2308], ["Ir", "4i", 0.3807, 0, 0.7938], ["In", "2a", 0, 0, 0], ["In", "4i", 0.149, 0, 0.44]], "relaxed_in": "r²SCAN", "starting_structure": "a calculated one from the Alexandria database"}, "values": {"plasma_frequency_eV": 2.79, "rms_fermi_velocity_1e5_m_per_s": 4.42, "resistivity_times_mean_free_path_1e-16_ohm_m2": 29.6, "lowest_plasma_frequency_eV": 2.22, "highest_plasma_frequency_eV": 3.36, "resistivity_times_mean_free_path_along_best_axis_1e-16_ohm_m2": 21.6, "resistivity_times_mean_free_path_along_worst_axis_1e-16_ohm_m2": 45.1}, "ground_state": {"method": "r²SCAN", "program": "dft", "energy_above_hull_meV_per_atom": 63, "magnetic_order": "none"}, "notes_on_the_results": {"notes": ["The plasma frequency is 3.36 eV along b, 2.67 at 7° from the normal to the ab plane and 2.22 at 7° from a, with a root mean square of 2.79. On their own k-mesh, these sums have 0.40 states per eV and atom at the Fermi level.", "The resistivity times λ is 21.6 × 10⁻¹⁶ Ω m² along b, 30.5 at 3° from the normal to the ab plane and 45.1 at 3° from a, with a harmonic mean of 29.6."]}, "run_times": {"this_property": ["r²SCAN single point with band energies, 5 runs (7 atoms, 240 k-points): from 6 s (bands at 128 k-points) to 32 s (bands at 320 k-points) on 16 vCPUs, summing to 1.7 min.", "BoltzTraP2, band interpolation and Boltzmann transport, 3 runs (7 atoms): from 4 s (3 bands, 128 irreducible k-points) to 7 s (3 bands, 845 irreducible k-points) on 4 vCPUs (AMD EPYC), summing to 15 s.", "Together these used 28 vCPU-minutes."]}}